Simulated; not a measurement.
{"formula": "Nb6NiCu", "space_group": "I4/mmm", "property": "Bader charges", "method": {"name": "r²SCAN, with Bader's analysis of the density", "program": "our DFT code", "known_error": "In our tests on over 100 crystals, our DFT code's and VASP's mean charges of an element differed by 0.01 e in the median, and by about 0.3 e at most, in perchlorates, where our DFT code's match a calculation with all the electrons."}, "notes": ["Sites are numbered by element in the order of the structure's list, and are given only where an element's atoms differ by 0.05 e or more.", "A Bader charge is not an oxidation state: in a salt it's usually smaller, and in an alloy it also counts how the atoms share the space.", "Our own script averages the atoms' charges, and gives any maximum of the density on a bond between two like atoms of a non-metal or metalloid to those atoms.", "Electrons between the atoms, as in an electride, count as an atom's unless the density has a maximum there."], "caution": "The crystal's structure or ground state is in some doubt; see the notes after the results.", "values": {"mean_charges_e": {"Nb": 0.31, "Ni": -1.01, "Cu": -0.82}, "charges_of_unlike_sites_e": {"Nb1": 0.06, "Nb2": 0.43}, "mean_basin_volumes_Å3": {"Nb": 16.6, "Ni": 16.0, "Cu": 15.3}}, "structure": {"cell": {"a": 4.665, "c": 12.006}, "sites": [["Nb", "4e", 0, 0, 0.251], ["Nb", "8g", 0, 0.5, 0.1204], ["Ni", "2a", 0, 0, 0], ["Cu", "2b", 0, 0, 0.5]], "relaxed_in": "r²SCAN", "starting_structure": "a calculated one from the Alexandria database"}, "ground_state": {"method": "r²SCAN", "program": "our DFT code", "energy_above_hull_meV_per_atom": 95, "magnetic_order": "antiferromagnetic", "kind_of_order_is_decided_in_this_method": false}, "notes_on_the_results": {"notes": ["The remaining notes are on the crystal's structure and ground state.", "The magnetic order is undecided, since the lowest states are too close to rank with confidence. Only some starts reach its moments, and DFT often gives such a metal moments that the real one lacks, so this one's may not be real."]}, "run_times": {"this_property": ["Our DFT code, r²SCAN single point with Bader charges (16 atoms, 392 k-points, spin-polarised): 30 s on 16 vCPUs (AMD EPYC)."]}}